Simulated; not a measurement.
{"formula": "Ca2Mg2Zn15", "space_group": "R-3m", "property": "optical response and colour of a metal", "method": {"name": "r²SCAN", "program": "dft", "known_error": "In our tests on 21 metals, its reflectance near 633 nm missed the measured one by 4 percentage points in the median, but by 19 to 28 in copper, TiN and AuAl₂, and in an earlier test by 38 in VN."}, "notes": ["The spectrum is that of independent particles, without local fields or spin–orbit coupling. The free electrons' damping isn't calculated, but taken as 0.1 eV. The transitions between bands are smeared by 0.1 eV, and their lifetimes, which would smooth peaks and dips, are left out.", "A reflectance is a flat surface's at normal incidence, and the colour is that of its mirror reflection in daylight. They and ε are means over polarisations. The film is free-standing and has that mean ε, and the sunlight is AM1.5G. The sphere is far smaller than the wavelength, and a value for a range is a mean over photon energy.", "The lowest plasmon is taken as the first energy at which ε₁ rises through zero with an ε₂ under 2, or under 5 if that zero is sharp. The strongest peak of energy loss can lie far higher. Over 8 eV ε₁ often grazes zero, so the plasmon can be many eV wide, and another zero could have counted. Its energy hasn't been tested against measurement."], "structure": {"cell": {"a": 9.07, "c": 13.144}, "sites": [["Ca", "6c", 0, 0, 0.3454], ["Mg", "6c", 0, 0, 0.1057], ["Zn", "9d", 0.5, 0, 0.5], ["Zn", "18f", 0.297, 0, 0], ["Zn", "18h", 0.1623, 0.8377, 0.4858]], "relaxed_in": "r²SCAN", "starting_structure": "a calculated one from the Alexandria database"}, "values": {"unscreened_plasma_energy_of_free_electrons_eV": 5.24, "least_unscreened_plasma_energy_over_polarisations_eV": 5.04, "polarisation_of_plasmon_and_onset": "none, as they are those of the mean ε", "lowest_plasmon_eV": 11.88, "interband_onset_eV": null, "reflectance_percent": {"450 nm": 73, "550 nm": 73, "633 nm": 70, "650 nm": 70}, "permittivity_at_633_nm": {"ε1": -15, "ε2": 31}, "interband_ε2": {"0.5 eV": 146, "0.75 eV": 61, "1 eV": 36, "1.25 eV": 29, "1.5 eV": 36, "2 eV": 31, "3 eV": 12, "5 eV": 3.3}, "plasmonic_quality_−ε1/ε2_at_633_nm": 0.48, "colour_CIELAB": {"L*": 88, "a*": -1, "b*": 0, "C*": 2}, "sunlight_absorbed_by_an_opaque_piece_percent": 26, "daylight_through_a_10_nm_film_percent": 13, "width_of_hyperbolic_range_eV": 0.0, "absorption_of_a_small_sphere_in_water_um2_per_um3": {"400 to 700 nm": 9.6, "700 to 1350 nm": 3.5}, "mean_interband_ε2_from_800_to_2500_nm": 52}, "ground_state": {"method": "r²SCAN", "program": "dft", "energy_above_hull_meV_per_atom": 29, "magnetic_order": "none"}, "notes_on_the_results": {"notes": ["The free electrons' plasma energy is 5.24 eV (5.3 across c and 5.0 along c). With the transitions between bands, the lowest plasmon lies at 11.88 eV, where the mean ε₁ rises through zero and ε₂, with the free electrons' part, is 0.57.", "The mean ε₂ of the transitions between bands is already over 1 at 0.3 eV, the lowest energy that is looked at, so no onset is given. A clear window, in which it stays under 1 just above the plasmon, is looked for only where the plasmon lies under 5 eV.", "At 633 nm, depending on the polarisation, it reflects 69% across c and 72% along c, a contrast of 3 points.", "The absorption of a small sphere of it in water has no strong, clear peak between 0.5 and 5 eV, but rises to 120 μm² per μm³ by 5 eV. The sphere's plasmon needs ε₁ near −3.5 and a small ε₂."]}, "run_times": {"this_property": ["r²SCAN single point with independent-particle optics (19 atoms, 200 k-points, 214 bands, k·p interpolation between the k-points): 2.5 min on 4 vCPUs (AMD EPYC)."]}}